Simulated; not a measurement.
{"formula": "LaAgSe2", "space_group": "P2_1/c", "property": "phonon spectrum", "method": {"name": "harmonic phonons by finite displacements in r²SCAN+rVV10", "program": "The DFT code for the forces and phonopy 4.13 for the interpolation, with our own scripts for the force constants and sums", "known_error": "In our tests of r²SCAN on insulators without moments, the highest optical frequency at Γ, without any longitudinal shift, was typically 1.3% from the measured one (91 crystals) and the entropy at 298 K 1.2% (62), with nine in ten within about 6 and 4%, but one soft polar mode was 30% too low."}, "notes": ["The force constants are from frozen waves at 8 distinct wavevectors, on a superlattice that is at least 14 Å across.", "The LO–TO splitting is from Born charges and ε∞ found by perturbation theory with r²SCAN.", "The optical frequencies at Γ are without the shift of the longitudinal modes.", "The sums over the modes are given whether or not the crystal survives to each temperature, and leave out anharmonicity and thermal expansion.", "An instability between the calculated wavevectors could be missed, as could a weak one to a uniform strain.", "The Debye temperature is that of a Debye spectrum with the same mean frequency, and can lie far from the usual one, which rests on the sound waves.", "The dispersion's lines are in the reciprocal axes of the conventional cell, and run from Γ up to the wave that doubles the primitive cell. A point with * is interpolated, which is least sure for the lowest branches, and can make a real mode imaginary. At ζ = 0 the longitudinal modes have their shift for that direction.", "Wavevectors q are in the reciprocal axes of the conventional cell.", "The remaining notes are on the crystal's structure and ground state.", "r²SCAN+rVV10 puts Cu's and Ag's filled d levels too high, so such a compound's gap is typically 0.6 to 1.1 eV too narrow, and can close."], "values": {"has_imaginary_modes": false, "highest_frequency_cm-1": 207, "optical_frequencies_at_gamma_cm-1": [40, 46, 53, 63, 64, 66, 70, 72, 72, 74, 75, 79, 85, 89, 89, 96, 98, 104, 108, 109, 110, 119, 120, 126, 127, 131, 135, 136, 140, 141, 146, 152, 152, 155, 156, 160, 163, 168, 168, 176, 179, 185, 185, 187, 190], "highest_longitudinal_frequency_at_gamma_cm-1": 207, "frequencies_at_zone_boundary_cm-1": {"q = (1/2, 0, 0)": [30, 33, 40, 45, 53, 56, 58, 61, 61, 63, 68, 71, 76, 76, 82, 83, 86, 92, 97, 101, 102, 102, 107, 109, 115, 116, 124, 127, 131, 133, 141, 145, 145, 148, 149, 155, 157, 160, 169, 169, 170, 174, 177, 180, 180, 184, 185, 204], "q = (0, 0, 1/2)": [35, 35, 42, 42, 52, 52, 59, 59, 67, 67, 72, 72, 78, 78, 82, 82, 89, 89, 101, 101, 108, 108, 112, 112, 118, 118, 126, 126, 129, 129, 139, 139, 144, 144, 154, 154, 157, 157, 166, 166, 173, 173, 176, 176, 184, 184, 195, 195], "q = (1/2, 0, 1/2)": [35, 35, 48, 48, 52, 52, 59, 59, 64, 64, 73, 73, 75, 75, 85, 85, 95, 95, 98, 98, 102, 102, 110, 110, 120, 120, 125, 125, 135, 135, 140, 140, 143, 143, 147, 147, 155, 155, 165, 165, 177, 177, 180, 180, 183, 183, 191, 191], "q = (0, 1/2, 0)": [39, 39, 40, 40, 51, 51, 62, 62, 67, 67, 71, 71, 79, 79, 85, 85, 92, 92, 96, 96, 99, 99, 109, 109, 119, 119, 123, 123, 131, 131, 139, 139, 142, 142, 156, 156, 162, 162, 164, 164, 173, 173, 183, 183, 188, 188, 188, 188], "q = (1/2, 1/2, 0)": [41, 41, 44, 44, 48, 48, 58, 58, 66, 66, 70, 70, 71, 71, 82, 82, 92, 92, 100, 100, 106, 106, 117, 117, 120, 120, 124, 124, 130, 130, 137, 137, 143, 143, 149, 149, 160, 160, 168, 168, 174, 174, 179, 179, 185, 185, 191, 191], "q = (0, 1/2, 1/2)": [42, 42, 46, 46, 51, 51, 61, 61, 64, 64, 70, 70, 70, 70, 85, 85, 91, 91, 106, 106, 107, 107, 114, 114, 122, 122, 123, 123, 132, 132, 143, 143, 148, 148, 149, 149, 160, 160, 163, 163, 165, 165, 175, 175, 187, 187, 193, 193], "q = (1/2, 1/2, 1/2)": [42, 42, 43, 43, 55, 55, 57, 57, 64, 64, 65, 65, 71, 71, 77, 77, 91, 91, 102, 102, 112, 112, 121, 121, 124, 124, 126, 126, 131, 131, 138, 138, 148, 148, 149, 149, 153, 153, 162, 162, 172, 172, 180, 180, 185, 185, 185, 185]}, "dispersion_cm-1": {"(ζ, 0, 0)": {"ζ = 0": [0, 0, 0, 40, 45, 53, 63, 64, 66, 70, 72, 72, 74, 75, 79, 85, 89, 95, 96, 98, 104, 108, 109, 110, 119, 121, 126, 127, 135, 136, 140, 141, 141, 151, 152, 155, 156, 160, 163, 168, 168, 168, 179, 180, 185, 185, 187, 204], "ζ = 1/4*": [18, 24, 36, 45, 46, 52, 59, 60, 62, 67, 69, 73, 74, 78, 82, 85, 88, 91, 95, 102, 102, 106, 109, 110, 116, 122, 123, 128, 132, 136, 141, 142, 144, 147, 151, 151, 159, 163, 164, 168, 169, 171, 179, 180, 182, 184, 186, 204], "ζ = 1/2": [30, 33, 40, 45, 53, 56, 58, 61, 61, 63, 68, 71, 76, 76, 82, 83, 86, 92, 97, 101, 102, 102, 107, 109, 115, 116, 124, 127, 131, 133, 141, 145, 145, 148, 149, 155, 157, 160, 169, 169, 170, 174, 177, 180, 180, 184, 185, 204]}, "(0, ζ, 0)": {"ζ = 0": [0, 0, 0, 40, 46, 53, 63, 64, 66, 70, 72, 73, 74, 76, 79, 85, 89, 89, 96, 99, 104, 108, 110, 115, 119, 120, 126, 127, 131, 135, 141, 141, 146, 151, 152, 155, 156, 157, 163, 168, 168, 176, 179, 184, 185, 187, 190, 195], "ζ = 1/4*": [23, 23, 37, 43, 49, 52, 60, 64, 66, 67, 68, 70, 77, 79, 80, 84, 88, 94, 95, 98, 103, 109, 109, 116, 116, 122, 124, 125, 128, 135, 137, 140, 142, 148, 155, 156, 159, 162, 162, 167, 170, 175, 181, 184, 185, 186, 190, 193], "ζ = 1/2": [39, 39, 40, 40, 51, 51, 62, 62, 67, 67, 71, 71, 79, 79, 85, 85, 92, 92, 96, 96, 99, 99, 109, 109, 119, 119, 123, 123, 131, 131, 139, 139, 142, 142, 156, 156, 162, 162, 164, 164, 173, 173, 183, 183, 188, 188, 188, 188]}, "(0, 0, ζ)": {"ζ = 0": [0, 0, 0, 40, 45, 53, 63, 64, 66, 70, 72, 72, 74, 75, 79, 85, 89, 90, 96, 98, 104, 108, 109, 110, 119, 122, 126, 127, 135, 135, 136, 141, 146, 151, 152, 155, 156, 160, 163, 168, 168, 172, 179, 184, 185, 185, 187, 201], "ζ = 1/4*": [20, 23, 41, 44, 47, 51, 58, 61, 65, 68, 71, 71, 76, 78, 78, 83, 88, 94, 97, 98, 104, 112, 113, 115, 116, 120, 121, 129, 132, 134, 137, 140, 146, 146, 150, 153, 158, 162, 164, 167, 168, 173, 177, 181, 184, 185, 190, 200], "ζ = 1/2": [35, 35, 42, 42, 52, 52, 59, 59, 67, 67, 72, 72, 78, 78, 82, 82, 89, 89, 101, 101, 108, 108, 112, 112, 118, 118, 126, 126, 129, 129, 139, 139, 144, 144, 154, 154, 157, 157, 166, 166, 173, 173, 176, 176, 184, 184, 195, 195]}}, "density_of_states": {"bin_width_cm-1": 20, "percent_of_modes": [0, 4, 11, 15, 10, 12, 13, 13, 12, 9, 0]}, "mean_frequency_cm-1": 115, "mean_frequency_by_element_cm-1": {"Ag": 88, "La": 100, "Se": 135}, "debye_temperature_of_the_mean_frequency_K": 220, "widest_gap_cm-1": 0, "zero_point_energy_meV_per_atom": 21.3, "vibrational_free_energy_meV_per_atom": {"50 K": 20, "100 K": 14, "200 K": -14, "298 K": -52, "600 K": -216, "1000 K": -492}, "vibrational_entropy_J_per_K_mol_atoms": {"50 K": 6.9, "100 K": 18.0, "200 K": 33.1, "298 K": 42.6, "600 K": 59.8, "1000 K": 72.5}, "isochoric_heat_capacity_J_per_K_mol_atoms": {"50 K": 11.7, "100 K": 19.6, "200 K": 23.4, "298 K": 24.2, "600 K": 24.8, "1000 K": 24.9}, "isochoric_specific_heat_at_298_K_J_per_g_K": 0.239, "mean_on_site_force_constant_N_per_m": {"Ag": 64, "La": 94, "Se": 93}, "rms_displacement_along_one_axis_at_298_K_Å": {"Ag": 0.134, "La": 0.097, "Se": 0.101}, "rms_displacement_along_one_axis_at_0_K_Å": {"Ag": 0.048, "La": 0.038, "Se": 0.043}, "rms_displacement_by_axis_at_298_K_Å": {"Ag": {"a": 0.129, "b": 0.13, "c": 0.14}, "La": {"a": 0.103, "b": 0.091, "c": 0.095}, "Se": {"a": 0.107, "b": 0.099, "c": 0.098}}}, "structure": {"cell": {"a": 7.015, "b": 7.709, "c": 7.458, "beta": 98.64}, "sites": [["Ag", "4e", 0.0821, 0.1635, 0.0457], ["La", "4e", 0.306, 0.5474, 0.2017], ["Se", "4e", 0.104, 0.6057, 0.794], ["Se", "4e", 0.4343, 0.2312, 0.9945]], "relaxed_in": "r²SCAN+rVV10", "starting_structure": "a calculated one from the Alexandria database"}, "ground_state": {"method": "r²SCAN+rVV10", "program": "dft", "energy_above_hull_meV_per_atom": 0, "magnetic_order": "none"}, "notes_on_the_results": {"notes": ["The zone's boundary is listed only where a wave doubles the cell. The softest mode there has 48% of its kinetic energy on Ag, 28% on Se and 24% on La. Ag moves furthest.", "The spectrum has no gap wider than 6 cm⁻¹."]}, "run_times": {"this_property": ["r²SCAN+rVV10 single point, 109 runs: from 15 s (16 atoms, 64 k-points) to 93 s (32 atoms, 32 k-points) on 16 vCPUs, summing to 73 min.", "r²SCAN DFPT permittivity and Born charges with their ground state (16 atoms, 60 k-points, further k-points of its own for the field's response): 2.7 min on 16 vCPUs (AMD EPYC).", "phonopy, phonon spectrum and thermal properties from given force constants (16 atoms): 8 s on 4 vCPUs (Intel Xeon).", "phonopy, phonon density of states from given force constants (16 atoms): 4 s on 4 vCPUs (Intel Xeon).", "phonopy, phonon dispersion from given force constants (16 atoms): 2 s on 4 vCPUs (Intel Xeon).", "Together these used 20 vCPU-hours."]}}